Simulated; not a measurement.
{"formula": "Re", "space_group": "P6_3/mmc", "property": "relaxed structure and ground state", "method": {"name": "PBE+D3", "program": "dft", "in_general": "The crystal is relaxed with density functional theory in a plane-wave PAW code, using PBE+D3, with spin. That is PBE, a GGA functional, with the D3(BJ) correction for dispersion forces. DFT starts from a learned potential's guess (PET-MAD or PET-OMat) where that lies near the starting structure, and from the starting structure too where the guess goes far. A few collinear magnetic orders are tried wherever a moment survives, and the relaxation keeps the starting symmetry unless such an order lowers it. All this is at 0 K, for perfectly ordered crystals, without zero-point energy, spin–orbit coupling or a Hubbard U."}, "values": {"volume_Å3_per_atom": 14.66, "density_g_per_cm3": 21.09, "formation_energy_eV_per_atom": 0.0, "band_gap_eV": 0.0, "magnetic_order": "none"}, "structure": {"cell": {"a": 2.757, "c": 4.455}, "sites": [["Re", "2c", "1/3", "2/3", 0.25]], "relaxed_in": "PBE+D3", "starting_structure": "a measured one from the Crystallography Open Database", "before_relaxation": {"space_group": "P6_3/mmc", "cell": {"a": 2.761, "c": 4.458}, "sites": [["Re", "2c", "1/3", "2/3", 0.25]]}}, "measured": ["Measured at an unlisted temperature: a = 2.761 Å and c = 4.458 Å (Wyckoff, Crystal Structures, volume 1, 1963; COD 9008512). The relaxed volume is 0.4% smaller."], "notes_on_the_results": {"notes": ["Relaxed Re: space group P6_3/mmc, 2 atoms in the primitive cell, 14.66 Å³ per atom, 21.09 g/cm³", "Neighbours: Re has 12 Re (6 at 2.74 and 6 at 2.76 Å) [anticuboctahedron].", "Formation energy: 0.000 eV per atom, from hcp Re (space group P6_3/mmc).", "Magnetism: no moments. No lower state came from starting with parallel spins.", "Band gap (PBE+D3): none, so it is a metal. The density of states at the Fermi level, averaged over about 0.1 eV, is 0.77 per eV per atom."]}, "run_times": {"this_calculation": ["PBE+D3 single point, 3 runs (2 atoms): from 2 s (320 k-points, spin-polarised) to 5 s (2,250 k-points, spin-polarised, light settings) on 4 vCPUs (AMD EPYC), summing to 9 s.", "PBE+D3 relaxation, 2 runs (2 atoms): 9 s (3,564 k-points, 5 steps) and 13 s (8,640 k-points, 4 steps) on 4 vCPUs.", "PBE+D3 single point with band energies (2 atoms, 1,764 k-points, bands at 502 k-points): 6 s on 4 vCPUs (Intel Xeon).", "s-dftd3, D3 dispersion energies at several volumes (2 atoms): 1 s on 4 vCPUs (AMD EPYC).", "Together these used 2.5 vCPU-minutes."]}}